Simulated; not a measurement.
{"formula": "RbSn", "space_group": "I4_1/acd", "property": "relaxed structure and formation energy", "method": {"name": "r²SCAN", "program": "dft", "known_error": "On alloys and other crystals with few anions or none in our tests, it missed measured formation enthalpies by 0.05 eV per atom and volumes by 1.5% on average. Its competing phases and elements may have used any of our builds. Put on one zero, their energies agreed within 0.13 meV per atom in nine of ten, but about one magnetic run in fifty ended in another state."}, "notes": ["A learned potential took the relaxation's first steps, and DFT finished it. No distortion of lower symmetry was looked for, except any that an order of spins or orbitals brings, so the crystal may be unstable against one.", "The values with spin–orbit coupling rest on a further run, with no atom moved. All the others leave it out.", "The hull is built from a list of measured and predicted phases of these elements, in the same method. Most of those were relaxed by a learned potential and then loosely by DFT, which in a few left the potential's cell as it was.", "A label such as Rb1 counts that element's sites, in the structure's order.", "The formation energy is relative to bcc Rb and grey Sn.", "Our list of phases has no other structure of this formula, so none was compared.", "The gap in r²SCAN is typically 20 to 30% too narrow, by our tests."], "values": {"formation_energy_eV_per_atom": -0.373, "energy_above_hull_meV_per_atom": 0, "cohesive_energy_eV_per_atom": 2.38, "band_gap_eV": 1.11, "gap_is_direct": false, "least_direct_gap_eV": 1.14, "density_g_per_cm3": 4.0, "volume_Å3_per_atom": 42.38, "magnetic_order": "none", "formation_energy_with_spin_orbit_eV_per_atom": -0.374, "band_gap_with_spin_orbit_eV": 1.09, "least_direct_gap_with_spin_orbit_eV": 1.12, "dimensions_of_bonding": 3, "is_polar": false, "nearest_neighbours_Å": {"Sn–Sn": 2.96, "Rb–Sn": 3.86}, "neighbours": {"Rb1": "8 Sn (2 at 3.91, 4 at 3.96 and 2 at 3.98 Å) and 4 Rb (2 at 4.02 and 2 at 4.21 Å)", "Rb2": "6 Sn (2 at 3.86, 2 at 3.87 and 2 at 4.02 Å) and 5 Rb (2 at 4.02, 1 at 4.06 and 2 at 4.21 Å)", "Sn": "3 Sn at 2.96 Å and 7 Rb at 3.86 to 4.02 Å"}, "lowest_mixture_of_other_formulas": [{"formula": "Rb3Sn4", "space_group": "Immm", "share_of_atoms": 0.875, "formation_energy_eV_per_atom": -0.275, "structure_is_from": "Alexandria"}, {"formula": "Rb", "share_of_atoms": 0.125}], "energy_above_that_mixture_meV_per_atom": -133}, "measured": ["Measured at 295 K: a = 11.757 Å and c = 19.215 Å (Baitinger et al., Zeitschrift für Kristallographie - New Crystal Structures 214, 457, 1999; COD 8101631). The relaxed volume is 2.1% larger. In the measured cell, the relaxed fractional coordinates put every atom within 0.03 Å of its measured place.", "Measured: volume 41.50 Å³/atom (295 K, diffraction)."], "structure": {"origin_choice": 2, "cell": {"a": 11.83, "c": 19.377}, "sites": [["Rb", "16e", 0.14, 0, 0.25], ["Rb", "16f", 0.1214, 0.3714, 0.125], ["Sn", "32g", 0.064, 0.1423, 0.4289]], "relaxed_in": "r²SCAN", "before_relaxation": {"source": "a measured one from the Crystallography Open Database", "space_group": "I4_1/acd", "origin_choice": 2, "cell": {"a": 11.757, "c": 19.215}, "sites": [["Rb", "16e", 0.1418, 0, 0.25], ["Rb", "16f", 0.1202, 0.3702, 0.125], ["Sn", "32g", 0.063, 0.1418, 0.4291]]}}, "notes_on_the_results": {"notes": ["The relaxed crystal is itself among the listed phases, one from the Materials Project, and the Materials Project or the COD lists a sample in its space group.", "No moments survive from a start with parallel spins.", "The band gap is indirect, from Γ to the zone-boundary point k = (0, 0, 1). The least direct gap lies at Γ. Here k is in the reciprocal axes of the conventional cell."]}, "run_times": {"relaxation_and_ground_state": ["The learned potential PET-MAD, first guess at the structure, which DFT may not use (32 atoms): 8 s on 4 vCPUs (Intel Xeon).", "r²SCAN single point, 2 runs (32 atoms): 19 s (9 k-points) and 39 s (2×2×2 k-mesh, spin-polarised) on 4 vCPUs (AMD EPYC).", "r²SCAN relaxation, 2 runs (32 atoms): 13 s (2×2×2 k-mesh, 4 steps) and 18 s (32 k-points, 2 steps) on 16 vCPUs (AMD EPYC).", "r²SCAN single point with band energies, 3 runs (32 atoms, 2×2×2 k-mesh): from 12 s (bands at 5 k-points) to 33 s (bands at 32 k-points) on 16 vCPUs (AMD EPYC), summing to 74 s.", "r²SCAN+SOC single point with band energies (32 atoms, 9 k-points, bands at 9 k-points): 44 s on 16 vCPUs (AMD EPYC).", "Together these used 44 vCPU-minutes."]}}